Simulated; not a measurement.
{"formula": "La2ScMg3", "space_group": "P4/mmm", "property": "altermagnetism and spin splitting", "method": {"name": "r²SCAN", "program": "dft", "known_error": "Its classing of a given order agreed with a second analysis for all 137 antiferromagnets in our tests, so it is as sure as the calculated order and structure."}, "caution": "The crystal's structure or ground state is in some doubt; see the notes after the results.", "structure": {"cell": {"a": 3.671, "c": 12.726}, "sites": [["La", "2g", 0, 0, 0.3166], ["Sc", "1a", 0, 0, 0], ["Mg", "1d", 0.5, 0.5, 0.5], ["Mg", "2h", 0.5, 0.5, 0.1357]], "relaxed_in": "r²SCAN", "starting_structure": "a calculated one from the Alexandria database"}, "values": {"is_altermagnet": false, "largest_spin_moment_within_a_sphere_μB": 0.15}, "ground_state": {"method": "r²SCAN", "program": "dft", "energy_above_hull_meV_per_atom": 45, "magnetic_order": "antiferromagnetic", "kind_of_order_is_decided_in_this_method": false}, "notes_on_the_results": {"notes": ["In the calculated order, spins are parallel out to 3.67 Å, and opposed in all of the La–Sc pairs at 4.03 Å and in all of the La–La pairs at 4.67 Å. The real crystal's pattern can be another.", "It isn't an altermagnet, since a translation takes one spin's atoms to the other's, which makes the two spins' bands the same at every k-point. None of the orders that were searched is one.", "The remaining notes are on the crystal's structure and ground state.", "The magnetic order is undecided, since the lowest states are too close to rank with confidence. DFT often gives a metal weak moments that the real one lacks, so this one's may not be real."]}}